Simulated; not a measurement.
{"formula": "BaZr0.762Ti0.238O3", "space_group": "Pm-3m", "property": "random alloy", "of": {"alloy": "BaZr1-xTixO3", "x": 0.238}, "method": {"name": "r²SCAN on a special quasirandom cell of 105 atoms, at 0 K and without the entropy of mixing; the gap is HSE06's without spin–orbit coupling, self-consistent on one k-point, plus what a dense mesh adds in the end members, and with degenerate band edges averaged", "program": "The DFT code, and icet 4.0 for the arrangement", "known_error": "In our tests on 35 oxides of early transition metals to which it gave over 4 eV, HSE06's gap was always wider than the measured one, mostly an edge of absorption, by 1.0 eV on average; in 15 alloys, mostly of tetrahedral semiconductors, its bowing was 0.2 eV off on average."}, "notes": ["The gap with spin–orbit coupling is HSE06's, less the 0.02 eV that the coupling takes from the end members' gaps in r²SCAN, in proportion.", "In our tests two codes' mixing energies differed by up to 1.3 meV per atom, which here would be 0.04 eV in the interaction parameter.", "The distances are means over each shared site's 6 nearest atoms."], "caution": "Some of these results are doubtful; see the notes after them.", "structure": {"cell": {"a": 4.159}, "sites": [["Ba", "1a", 0, 0, 0], [{"Zr": 0.762, "Ti": 0.238}, "1b", 0.5, 0.5, 0.5], ["O", "3c", 0, 0.5, 0.5]], "relaxed_in": "r²SCAN", "starting_structure": "one between the relaxed BaZrO3 and BaTiO3, both begun in the structure of BaZrO3, which is a measured one from the Crystallography Open Database"}, "values": {"band_gap_eV": 4.27, "band_gap_with_spin_orbit_eV": 4.25, "gap_type": "indirect", "valence_top_at": "R", "conduction_bottom_at": "Γ", "least_direct_gap_eV": 4.54, "bowing_at_this_x_eV": 0.37, "end_members_gaps_in_this_structure_eV": {"BaZrO3": 4.69, "BaTiO3": 3.22}, "mixing_energy_meV_per_atom": 2.7, "interaction_parameter_eV_per_shared_site": 0.075, "formation_energy_eV_per_atom": -3.546, "density_g_per_cm3": 6.14, "volume_Å3_per_atom": 14.39, "volume_above_vegards_law_percent": 0.3, "mean_nearest_neighbour_distances_Å": {"Zr–O": 2.1, "Ti–O": 2.02}}, "ground_state": {"method": "r²SCAN", "program": "dft", "energy_above_hull_meV_per_atom": 5}, "notes_on_the_results": {"notes": ["By a learned potential, BaTiO3 would distort in this structure and gain 8 meV per atom. Its energy and volume leave that out, while the alloy's cell was free to distort, so the mixing energy may be too low, and the departure from Vegard's law may be the distortion's.", "The structure is the supercell's average, in BaZrO3's symmetry, and the atoms lie up to 0.17 Å from its sites. A learned potential took the relaxation's first steps, and DFT finished it.", "The formation energy is relative to bcc Ba, ω-Ti (lower in r²SCAN than its usual form), ω-Zr (lower in r²SCAN than its usual form) and O₂ molecules."]}, "run_times": {"this_property": ["r²SCAN single point, 6 runs (5 atoms): from 3 s (500 k-points) to 8 s (168 k-points) on 4 vCPUs (AMD EPYC), summing to 35 s.", "r²SCAN relaxation, 2 runs (5 atoms, 128 k-points, 4 steps): 3 to 7 s each on 4 vCPUs (AMD EPYC).", "r²SCAN relaxation (105 atoms, 2×2×2 k-mesh, 6 steps): 1.9 min on 16 vCPUs (AMD EPYC).", "r²SCAN single point with band energies, 6 runs (5 atoms): from 2 s (128 k-points, bands at 4 k-points) to 9 s (128 k-points, bands at 49 k-points) on 4 vCPUs, summing to 35 s.", "r²SCAN single point with band energies (105 atoms, 1 k-point, bands at 2 k-points): 21 s on 16 vCPUs (AMD EPYC).", "The learned potential PET-MAD, first guess at the structure, which DFT may not use (5 atoms): 8 s on 4 vCPUs (AMD EPYC).", "The learned potential PET-MAD, relaxations of the shaken end members, with the choice of their supercell (105 atoms): 6.5 min on 4 vCPUs (AMD EPYC).", "HSE06 single point with band energies, 4 runs (5 atoms, bands at 2 k-points): from 7 s (5×5×5 k-mesh) to 12 s (21 k-points) on 16 vCPUs (AMD EPYC), summing to 35 s.", "icet and the learned potential PET-MAD, search for a special quasirandom structure, and its relaxation to start DFT from (105 atoms): 72 s on 4 vCPUs (AMD EPYC).", "r²SCAN+SOC single point with band energies, 2 runs (5 atoms, 21 k-points, bands at 2 k-points): 6 to 9 s each on 4 vCPUs (AMD EPYC).", "HSE06 single point with unfolded bands (105 atoms, 1 k-point, bands at 2 k-points): 16 min on 16 vCPUs (AMD EPYC).", "Together these used 5.7 vCPU-hours.", "Its runs, timed or not, include those on its pure end members."]}}